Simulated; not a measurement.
{"formula": "CaCu2Zn2", "space_group": "I4/mmm", "property": "orbital make-up of the electronic states", "method": {"name": "r²SCAN, with Löwdin's projections of the states", "program": "our DFT code", "known_error": "In our tests on 61 crystals, our DFT code and VASP agreed within 0.05 eV on a centre and 1 point on a share nine times in ten, but another choice of orbitals often changes a share by 10 to 60% of itself, and typically moves a centre by 0.1 eV, or by 0.3 for an early metal's d and 0.7 for a metal's p."}, "notes": ["Our DFT code projects the states on free atoms' orbitals, made orthogonal by Löwdin's method, and our own script averages over energy, so counts and shares are approximate.", "A shell's centre is the mean energy of the middle 80% of its filled states, over all its element's atoms, and its marks are the means around their 10% and 90% points. Its count includes its share of the bonds, so a formally empty shell has one too.", "In our tests against measurement (in arXiv:1505.05245 and arXiv:2007.11150), r²SCAN put the d states of Zn and Cd 1.6 to 3.2 eV too high.", "Energies are from the Fermi level, and states are counted down to −12 eV, or −17 for Zn 3d. A shell may have gaps between its marks, so its centre is a mean and needn't be a level. Weight in a distant band can pull a mark far out, and the centre too.", "Densities of states are of both spins, and are converged to about 5%, except beside narrow peaks and in dips. Those at the Fermi level are averaged over about 0.1 eV, so beside a steep edge they take in its tail.", "The empty d shell of Ca is projected on for the shares, and not for the counts.", "The d shell of Ca is wide enough to take in part of the neighbours' states, so its weight at the Fermi level can be too high."], "caution": "Some of these results are doubtful; see the notes after them.", "values": {"filled_shells": {"Cu 3d": {"electrons_per_atom": 9.8, "centre_eV": -3.19, "lower_mark_eV": -3.9, "upper_mark_eV": -2.5}, "Zn 3d": {"electrons_per_atom": 10.0, "centre_eV": -7.45, "lower_mark_eV": -7.8, "upper_mark_eV": -7.2}}, "states_at_the_fermi_level_per_eV_per_atom": 0.4, "mean_states_per_eV_per_atom_in_ranges_from_the_fermi_level": {"−1.5 to 0 eV": 0.34, "−0.3 to 0 eV": 0.38, "0 to 0.3 eV": 0.45, "0 to 1.5 eV": 0.44}, "shares_at_the_fermi_level_percent": {"Ca 3d": 26, "Cu 3d": 7, "Zn 3d": 1, "the rest": 66}, "states_at_the_fermi_level_per_eV_per_atom_of_its_element": {"Ca 3d": 0.52, "Cu 3d": 0.074, "Zn 3d": 0.006}}, "structure": {"cell": {"a": 4.055, "c": 10.493}, "sites": [["Ca", "2a", 0, 0, 0], ["Cu", "4e", 0, 0, 0.386], ["Zn", "4d", 0, 0.5, 0.25]], "relaxed_in": "r²SCAN", "starting_structure": "a calculated one from the Alexandria database"}, "ground_state": {"method": "r²SCAN", "program": "our DFT code", "energy_above_hull_meV_per_atom": 62, "magnetic_order": "none"}, "notes_on_the_results": {"notes": ["Within 1.5 eV of the Fermi level the density of states, per eV and atom and averaged over about 0.1 eV, is highest (0.50) at +0.50 eV. Within 1.5 eV of the Fermi level it is lowest (0.26) at −1.15 eV.", "The rest of the states lies in shells that aren't named, such as most elements' outer s, or in no orbital, as between the atoms. At the Fermi level it is so large that the named shells are a poor description. Most metals' empty p shells aren't projected on, so their neighbours' counts and shares take in part of that weight."]}, "run_times": {"this_property": ["Our DFT code, r²SCAN single point with density of states, 2 runs (5 atoms, 9×9×9 k-mesh, 17×17×17 k-mesh for the density of states): 17 to 32 s each on 4 vCPUs.", "Of these, the runs added for the analysis of the shells (methods run: r²SCAN) used 2.1 vCPU-minutes.", "Of these, the runs added for the analysis of the Fermi level (methods run: r²SCAN) used 68 vCPU-seconds.", "A calculation may also rest on runs that weren't added for it."]}}